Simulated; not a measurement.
{"material": "amorphous B₆₆Al₂₄Ba₁₀ oxide", "nominal_atomic_percent": {"Al": 9.8, "B": 26.94, "Ba": 4.08, "O": 59.18}, "how_its_cells_were_made": "The learned potential PET-MAD-S 1.6 cooled 6 melts of about 100 atoms (starting temperature 2900 to 4000 K) at 80 to 110 K/ps, with its pressure corrected to DFT's, to 45% of their starting temperature, and then to 300 K in a few ps. VASP, in r²SCAN+rVV10 without spin, then relaxed each glass's atoms and volume at 0 K. Springs kept the hot anions from pairing. So fast a quench leaves more disorder than a real glass has, and the composition may really crystallise or unmix.", "cell": "Number 2 of 6. One cell's values scatter about the glass's.", "atoms_in_the_cell": {"Al": 10, "B": 26, "Ba": 4, "O": 58}, "structure": {"method": "A learned potential's quench, last relaxed in r²SCAN+rVV10 by our DFT code.", "cubic_cell_side_angstrom": 10.704, "positions_angstrom": {"Al": [[10.15, 10.33, 4.69], [5.71, 0.21, 2.31], [4.78, 3.15, 7.08], [1.21, 10.04, 10.35], [3.56, 8.91, 2.08], [3.74, 3.64, 10.57], [8.85, 2.23, 9.2], [3.72, 5.26, 2.1], [7.55, 7.08, 8.44], [7.8, 6.25, 3.6]], "B": [[2.15, 3.67, 8.26], [0.58, 4.46, 6.55], [7.93, 9.11, 6.37], [2.25, 1.48, 3.76], [7.88, 8.34, 0.4], [0.16, 2.06, 5.96], [0.83, 3.73, 10.49], [4.02, 0.06, 10.56], [0.99, 5.61, 1.25], [8.44, 4.57, 7.52], [10.67, 0.62, 8.01], [5.09, 5.78, 7.92], [5.4, 5.23, 3.68], [3.82, 6.74, 0.18], [6.9, 4.61, 1.69], [0.31, 1.85, 0.35], [2.06, 3.35, 2.08], [6.94, 2.36, 0.63], [1.9, 9.81, 4.07], [5.22, 1.55, 9.12], [3.42, 7.3, 8.49], [9.5, 5.58, 5.53], [4.53, 1.73, 4.64], [8.66, 9.75, 2.22], [1.1, 8.05, 0.76], [6.57, 8.6, 2.43]], "Ba": [[7.49, 1.39, 5.85], [3.07, 0.04, 7.32], [0.05, 7.9, 7.69], [5.09, 7.87, 5.28]], "O": [[2.12, 3.55, 9.69], [6.41, 5.52, 4.5], [0.41, 3.39, 5.74], [9.3, 6.29, 4.44], [5.08, 0.32, 9.7], [7.7, 1.77, 10.37], [5.5, 1.65, 7.78], [7.95, 5.25, 2.18], [0.5, 5.03, 0.1], [3.71, 5.99, 8.08], [8.48, 5.6, 8.38], [1.79, 4.87, 2.14], [3.4, 3.37, 1.57], [8.08, 7.94, 9.84], [6.96, 3.77, 0.64], [1.93, 9.07, 1.2], [0.61, 8.32, 10.23], [2.79, 0.11, 10.01], [5.24, 9.05, 2.79], [9.38, 0.84, 8.29], [2.93, 8.21, 7.65], [3.1, 3.06, 7.56], [4.23, 10.46, 1.18], [4.85, 2.68, 9.77], [7.15, 7.82, 3.44], [6.72, 9.66, 6.19], [3.58, 7.58, 9.87], [1.89, 2.69, 3.27], [1.08, 2.85, 1.0], [5.56, 4.6, 7.5], [1.72, 0.31, 3.33], [7.3, 10.03, 2.46], [0.73, 10.36, 8.58], [8.91, 9.0, 1.1], [1.13, 4.43, 7.8], [2.89, 8.96, 3.75], [3.15, 1.44, 4.83], [10.16, 1.37, 5.05], [8.57, 4.76, 6.14], [10.48, 2.74, 10.04], [3.96, 5.36, 0.14], [5.85, 6.88, 8.13], [4.07, 5.48, 3.84], [8.38, 3.26, 7.9], [3.76, 7.12, 1.51], [9.6, 10.11, 3.08], [8.17, 7.93, 7.04], [1.03, 9.63, 5.11], [6.22, 1.68, 1.52], [5.08, 2.7, 5.41], [5.27, 0.93, 3.88], [0.67, 1.45, 7.1], [0.23, 0.58, 0.46], [5.61, 4.83, 2.3], [0.06, 5.66, 6.16], [0.9, 6.92, 1.51], [6.69, 8.11, 1.07], [9.09, 9.75, 5.93]]}}, "density": {"method": "The volume that VASP's r²SCAN+rVV10 gave after the learned potential's quench.", "known_error": "It was 4% from the measured density (root mean square) in 45 oxide glasses and dense films.", "g_per_cm3": 2.75}, "thermal_conductivity": {"method": "Calculated by the harmonic theory of Allen and Feldman, in r²SCAN+rVV10 without spin, by our plane-wave PAW DFT code. That relaxed the cell's atoms again at its volume, to 0.003 eV/Å, and found its force constants by perturbation theory, at 500 eV and Γ. They were interpolated to 4×4×4 wavevectors, with the long-ranged forces of the Born charges. A mode's diffusivity sums its couplings to the others by the heat flux, and we gave that sum's delta function a Gaussian's standard deviation of 1.8 meV, which is four spacings of the lower half of the modes. The modes have Bose–Einstein statistics, and the structure is frozen at every temperature. Anharmonicity, the long free paths of sound waves, any electrons' heat and a film's interfaces are left out.", "known_error": "It usually reads low, and it failed its check on films. For about 55 bulk oxide glasses at room temperature, it gave a median 0.8 of the measured value, and 0.65 to 1.1 for eight in ten. About a quarter of those were measured as diffusivities, which we multiplied by our own heat capacities. For 19 oxide and nitride films the median was 0.8 too, but that range was 0.5 to 1.6, and it predicted the changes between one laboratory's films no better than assuming none. In–Zn and In–Ga–Zn oxides read 0.45 to 0.75, and no oxide of Hf or Zr could be checked. Other temperatures are nearly unchecked, and the cold values can be much lower still, as Si₃N₄'s was at 100 K.", "at_300_k_w_per_m_k": 0.588, "along_x_y_and_z_at_300_k_w_per_m_k": [0.529, 0.652, 0.584], "by_temperature_w_per_m_k": {"100 K": 0.303, "150 K": 0.408, "200 K": 0.485, "250 K": 0.543, "300 K": 0.588, "400 K": 0.654, "500 K": 0.7, "600 K": 0.733}}, "dielectric_response": {"method": "Perturbation theory in r²SCAN+rVV10 by our DFT code, on a shifted 2×2×2 mesh, with the ions' part from the harmonic modes at Γ. One soft mode can dominate that part in a cell.", "known_error": "These weren't themselves checked against measurements. In 356 oxide cells both constants were a median 2% above those of a method in VASP, whose static constant erred by about 25% against measured oxides. That one was 1.6 to 1.8 times too high for five of nine films with much La or Zr, and only 0.4 to 0.6 of the four highest measured constants, those of Nb₂O₅, SrTa₂O₆, LaLuO₃ and a bismuth borate.", "electronic_dielectric_constant": 2.43, "static_dielectric_constant": 5.81, "mean_born_charges_e": {"Al": 2.77, "B": 2.15, "Ba": 2.61, "O": -1.62}}, "run_times": ["r²SCAN+rVV10 relaxation, perturbation theory with a field and Allen–Feldman sums in our DFT code (98 atoms): 301 s on 16 vCPUs (AMD EPYC)."]}